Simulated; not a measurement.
{"formula": "Bi4InTe7", "space_group": "P-3m1", "property": "plasma frequency and Fermi velocity", "method": {"name": "r²SCAN+rVV10", "program": "The DFT code and BoltzTraP2 26.3.1", "known_error": "In our tests on 28 metals, its plasma frequencies missed the measured ones by 13% in the median and were mostly too high, most of all in the magnets Fe and FeSn, at 1.7 and 2.6 times the measured."}, "notes": ["BoltzTraP2 interpolated the bands from 423 irreducible k-points. The sums over the Fermi surface are at 300 K, without spin–orbit coupling. The plasma frequency is Drude's, unscreened. All electrons are taken to have one mean free path λ, which isn't calculated. Correlations that make electrons heavier are left out."], "structure": {"cell": {"a": 4.373, "c": 24.659}, "sites": [["Bi", "2d", "1/3", "2/3", 0.1568], ["Bi", "2d", "1/3", "2/3", 0.4168], ["In", "1a", 0, 0, 0], ["Te", "1b", 0, 0, 0.5], ["Te", "2c", 0, 0, 0.227], ["Te", "2d", "1/3", "2/3", 0.6532], ["Te", "2d", "1/3", "2/3", 0.9274]], "relaxed_in": "r²SCAN+rVV10", "starting_structure": "a calculated one from the Alexandria database"}, "values": {"plasma_frequency_eV": 1.12, "rms_fermi_velocity_1e5_m_per_s": 2.14, "resistivity_times_mean_free_path_1e-16_ohm_m2": 91.6, "lowest_plasma_frequency_eV": 0.76, "highest_plasma_frequency_eV": 1.26, "resistivity_times_mean_free_path_along_best_axis_1e-16_ohm_m2": 74.8, "resistivity_times_mean_free_path_along_worst_axis_1e-16_ohm_m2": 166}, "ground_state": {"method": "r²SCAN+rVV10", "program": "dft", "energy_above_hull_meV_per_atom": 19, "magnetic_order": "none"}, "notes_on_the_results": {"notes": ["The plasma frequency is 1.26 eV in the ab plane and 0.76 along c, with a root mean square of 1.12.", "The resistivity times λ is 74.8 × 10⁻¹⁶ Ω m² in the ab plane and 166 along c, with a harmonic mean of 91.6.", "The remaining notes are on the crystal's structure and ground state.", "Spin–orbit coupling takes the ground state's density of states at the Fermi level from 0.33 to 0.41 per eV per atom."]}, "run_times": {"this_property": ["r²SCAN+rVV10 single point with band energies, 7 runs (12 atoms, 144 k-points): from 8 s (bands at 27 k-points) to 39 s (bands at 423 k-points) on 16 vCPUs (AMD EPYC), summing to 2.9 min.", "BoltzTraP2, band interpolation and Boltzmann transport, 4 runs (12 atoms, 2 bands): from 2 s (27 irreducible k-points) to 3 s (423 irreducible k-points) on 4 vCPUs (Intel Xeon), summing to 9 s.", "Together these used 46 vCPU-minutes."]}}